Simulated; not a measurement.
{"material": "amorphous La₀.₆Zr₀.₄O₁.₇ on AlGaAs₂", "family": "amorphous insulators on silicon, germanium and other cubic channels", "design": {"channel": "AlGaAs2", "host": "La", "guest": "Zr", "share": 0.4, "nitrogen": 0}, "what": "one periodic stack of amorphous La₀.₆Zr₀.₄O₁.₇ and AlGaAs₂(001), with two interfaces", "formula": "Al24Ga24La26Zr17As40O85", "method": "A stack is periodic, with two abrupt interfaces on AlGaAs₂(001), and has no native oxide, interlayer, hydrogen or fixed charge. Both of the channel's faces end in Al and Ga. The insulator has just enough extra anions to take the electrons of the faces' cut bonds. The channel is an unstrained, ordered cell of eight atoms, and not a random alloy. The insulator was melted and quenched between the faces by the learned potential PET-MAD, with every mass set to 25 u, under restraints that keep the channel whole, its back bonds free of anions, the anions apart and the film unpolarised. Then r²SCAN relaxed it for up to about eight steps at one k-point, with the channel's inner planes held, and lined up the two sides by the potentials at their atoms. The insulator's edges are medians over 6 cells of the glass alone, which PET-MAD quenched and r²SCAN relaxed. They are from PBE0 with 1/ε∞ of exact exchange, in one snapshot of PET-MAD's zero-point and 300 K vibrations. The channel's edges are HSE06's at r²SCAN's lattice, with the valence edge raised as spin–orbit coupling raises r²SCAN's. The code is our DFT code, but for the channel's lattice and spin–orbit shift and the glass's ε∞, which are VASP's.", "check_against_measurements": {"summary": "This method failed its check, against internal photoemission from one group on 12 channels and photoemission from seven groups on silicon. Between channels, a change in the insulator's conduction edge over the channel's valence edge was 0.68 eV off (root mean square), where 0.5 was allowed and predicting no change gives 0.70. A change of insulator was 0.69 eV off for electrons, against 0.64, and 0.87 for holes, against 0.92. Without silica, both were about twice as far off as predicting no change. Against internal photoemission, the conduction edges of insulators other than silica lay 0.5 eV too low on silicon, on average, and 0.5 eV too high on germanium. Barriers for holes were 0.7 eV too high on average, and Al₂O₃'s and HfO₂'s on silicon 0.9 to 2.3 eV too high. Nine of the alloy channels weren't compared, SiGe among them. The channel's gap, which the barrier for electrons subtracts, is unchecked, as are the density, the permittivity and the bonds.", "properties": {}}, "caveats": ["The potential feels no long-range field, and it sets where the ions near the interface end up, and so the interface's dipole. Melting eight pairs again in r²SCAN moved their mean barriers by up to 0.7 eV, and the standard errors leave that out.", "A stack has a gap if r²SCAN gives it over 0.3 eV at its one k-point. The others are averaged in, and the mean is unsound if they are the majority.", "By our own rule, a cell is partly crystallised if its cations' strongest Bragg peak is over half a perfect crystal's. Glassy ones have 0.15 to 0.4 of it, and some lie between.", "The hybrid's gaps of these glasses can miss those of real films by about 2 eV either way. Silica's is 9.9 eV against a measured 8.9 (Afanas'ev and Stesmans, 2000)."], "this_stack": {"electron_barrier_ev": 1.509, "hole_barrier_ev": 2.303, "r2scan_gap_at_one_k_point_ev": 2.071}, "mean_of_all_stacks": {"electron_barrier_ev": 1.336, "hole_barrier_ev": 2.476, "percent_with_a_gap": 100.0}, "partly_crystallised": false, "strongest_bragg_peak_of_the_cations": 0.206, "mean_atom_of_the_channel_faces": {"bonds_to_insulator_anions": 2.0, "bonds_to_insulator_cations": 0.0, "bonds_along_the_face": 0.0, "share_with_under_four_bonds": 0.0}, "largest_force_left_ev_angstrom": 0.139, "quench_ps": 13.8, "structure_from_learned_potential": {"lattice_angstrom": [[11.347, 0.0, 0.0], [0.0, 11.347, 0.0], [0.0, 0.0, 31.596]], "sites_fractional": [["Al", 0.9959, 0.9819, 0.4469], ["Ga", 0.2591, 0.286, 0.4488], ["Al", 0.0296, 0.5306, 0.4518], ["Ga", 0.2508, 0.7259, 0.4396], ["Al", 0.5327, 0.0296, 0.451], ["Ga", 0.7473, 0.233, 0.4588], ["Al", 0.4732, 0.4745, 0.459], ["Ga", 0.7778, 0.7903, 0.4508], ["As", 0.1235, 0.3884, 0.403], ["As", 0.3739, 0.13, 0.4092], ["As", 0.1315, 0.8719, 0.4001], ["As", 0.3938, 0.6124, 0.4034], ["As", 0.6295, 0.3764, 0.4128], ["As", 0.881, 0.1295, 0.4084], ["As", 0.6309, 0.8856, 0.4052], ["As", 0.8735, 0.6277, 0.408], ["Al", 0.0019, 0.2534, 0.3603], ["Ga", 0.2549, 0.0052, 0.3598], ["Al", 0.999, 0.7479, 0.3592], ["Ga", 0.2538, 0.5029, 0.3577], ["Al", 0.5025, 0.2526, 0.3626], ["Ga", 0.7556, 0.007, 0.3594], ["Al", 0.5066, 0.7539, 0.3598], ["Ga", 0.7491, 0.5004, 0.3621], ["As", 0.1246, 0.125, 0.3142], ["As", 0.3754, 0.375, 0.3142], ["As", 0.1246, 0.625, 0.3142], ["As", 0.3754, 0.875, 0.3142], ["As", 0.6246, 0.125, 0.3142], ["As", 0.8754, 0.375, 0.3142], ["As", 0.6246, 0.625, 0.3142], ["As", 0.8754, 0.875, 0.3142], ["Al", 0.0, 0.0, 0.2694], ["Ga", 0.25, 0.25, 0.2694], ["Al", 0.0, 0.5, 0.2694], ["Ga", 0.25, 0.75, 0.2694], ["Al", 0.5, 0.0, 0.2694], ["Ga", 0.75, 0.25, 0.2694], ["Al", 0.5, 0.5, 0.2694], ["Ga", 0.75, 0.75, 0.2694], ["As", 0.1246, 0.375, 0.2245], ["As", 0.3754, 0.125, 0.2245], ["As", 0.1246, 0.875, 0.2245], ["As", 0.3754, 0.625, 0.2245], ["As", 0.6246, 0.375, 0.2245], ["As", 0.8754, 0.125, 0.2245], ["As", 0.6246, 0.875, 0.2245], ["As", 0.8754, 0.625, 0.2245], ["Al", 0.0, 0.25, 0.1796], ["Ga", 0.25, 0.0, 0.1796], ["Al", 0.0, 0.75, 0.1796], ["Ga", 0.25, 0.5, 0.1796], ["Al", 0.5, 0.25, 0.1796], ["Ga", 0.75, 0.0, 0.1796], ["Al", 0.5, 0.75, 0.1796], ["Ga", 0.75, 0.5, 0.1796], ["As", 0.1246, 0.125, 0.1347], ["As", 0.3754, 0.375, 0.1347], ["As", 0.1246, 0.625, 0.1347], ["As", 0.3754, 0.875, 0.1347], ["As", 0.6246, 0.125, 0.1347], ["As", 0.8754, 0.375, 0.1347], ["As", 0.6246, 0.625, 0.1347], ["As", 0.8754, 0.875, 0.1347], ["Al", 0.0037, 0.9988, 0.0888], ["Ga", 0.2502, 0.2503, 0.0874], ["Al", 0.0058, 0.4953, 0.0895], ["Ga", 0.246, 0.7544, 0.0882], ["Al", 0.5042, 0.9979, 0.0903], ["Ga", 0.75, 0.2506, 0.0898], ["Al", 0.4989, 0.5012, 0.0901], ["Ga", 0.7535, 0.7488, 0.0888], ["As", 0.1191, 0.3689, 0.039], ["As", 0.3858, 0.1244, 0.0446], ["As", 0.124, 0.8817, 0.0387], ["As", 0.3741, 0.624, 0.044], ["As", 0.6264, 0.3831, 0.0443], ["As", 0.8835, 0.1313, 0.046], ["As", 0.6308, 0.8779, 0.0426], ["As", 0.893, 0.6303, 0.0456], ["Al", 0.9652, 0.2661, 0.9924], ["Ga", 0.2786, 0.9916, 0.9974], ["Al", 0.0226, 0.7301, 0.9928], ["Ga", 0.2251, 0.5201, 0.9997], ["Al", 0.5339, 0.2283, 0.0012], ["Ga", 0.7497, 0.0245, 0.0014], ["Al", 0.4741, 0.7784, 0.0027], ["Ga", 0.7806, 0.4906, 0.0053], ["O", 0.1055, 0.5005, 0.7578], ["La", 0.6353, 0.5063, 0.7341], ["O", 0.9736, 0.4791, 0.5005], ["Zr", 0.5401, 0.1036, 0.5399], ["Zr", 0.2488, 0.0783, 0.8339], ["La", 0.3467, 0.614, 0.763], ["La", 0.7477, 0.5307, 0.5035], ["O", 0.9465, 0.4963, 0.6634], ["O", 0.1284, 0.3531, 0.8274], ["O", 0.1258, 0.6417, 0.4645], ["Zr", 0.6168, 0.1265, 0.7264], ["O", 0.5568, 0.0032, 0.7634], ["O", 0.2221, 0.3416, 0.6923], ["O", 0.5559, 0.7952, 0.8745], ["O", 0.7788, 0.5508, 0.5722], ["La", 0.0968, 0.8059, 0.5125], ["La", 0.6402, 0.6223, 0.6218], ["Zr", 0.8137, 0.6825, 0.8067], ["O", 0.9749, 0.2402, 0.6877], ["O", 0.2055, 0.9313, 0.7981], ["O", 0.8388, 0.3154, 0.882], ["O", 0.0026, 0.887, 0.8576], ["O", 0.6729, 0.5601, 0.8061], ["Zr", 0.1805, 0.9144, 0.7275], ["O", 0.0983, 0.0098, 0.4873], ["O", 0.2052, 0.9408, 0.5647], ["O", 0.7116, 0.7863, 0.6532], ["O", 0.7796, 0.688, 0.8722], ["O", 0.0832, 0.1684, 0.5658], ["O", 0.2833, 0.4808, 0.9453], ["La", 0.4887, 0.7586, 0.5181], ["O", 0.1894, 0.7484, 0.7497], ["O", 0.9974, 0.7035, 0.8003], ["La", 0.4452, 0.3069, 0.8161], ["La", 0.6332, 0.8195, 0.725], ["O", 0.8056, 0.9902, 0.9461], ["O", 0.7941, 0.6637, 0.7409], ["O", 0.1363, 0.6411, 0.972], ["O", 0.1462, 0.0678, 0.6642], ["O", 0.3108, 0.2197, 0.8738], ["Zr", 0.8323, 0.3606, 0.6723], ["La", 0.3827, 0.3694, 0.5608], ["La", 0.5901, 0.9694, 0.8335], ["O", 0.4833, 0.2072, 0.6917], ["La", 0.3931, 0.0559, 0.6475], ["O", 0.5975, 0.4925, 0.8864], ["O", 0.5797, 0.9942, 0.6801], ["O", 0.3655, 0.3794, 0.4782], ["La", 0.0125, 0.6479, 0.7147], ["Zr", 0.7531, 0.2592, 0.5743], ["La", 0.1206, 0.2588, 0.6329], ["O", 0.4707, 0.271, 0.9529], ["O", 0.6529, 0.1463, 0.9843], ["O", 0.8944, 0.5047, 0.825], ["O", 0.4709, 0.7157, 0.5898], ["O", 0.367, 0.1658, 0.5373], ["O", 0.7936, 0.0601, 0.7233], ["O", 0.3017, 0.7782, 0.492], ["O", 0.9178, 0.9973, 0.6374], ["Zr", 0.2119, 0.6179, 0.9079], ["Zr", 0.9575, 0.0632, 0.6941], ["O", 0.0708, 0.5111, 0.8916], ["O", 0.1337, 0.6734, 0.6479], ["La", 0.0388, 0.9721, 0.9245], ["O", 0.6208, 0.1391, 0.4757], ["O", 0.5194, 0.9816, 0.9268], ["O", 0.7524, 0.851, 0.7981], ["Zr", 0.4105, 0.8386, 0.9112], ["O", 0.6991, 0.7259, 0.4964], ["La", 0.7152, 0.9765, 0.6251], ["Zr", 0.5409, 0.6241, 0.8442], ["Zr", 0.201, 0.0903, 0.5305], ["La", 0.5042, 0.511, 0.9457], ["O", 0.0098, 0.7523, 0.5728], ["O", 0.0278, 0.8675, 0.7011], ["O", 0.2948, 0.1837, 0.7869], ["O", 0.6079, 0.2536, 0.7739], ["O", 0.7213, 0.095, 0.5602], ["O", 0.8173, 0.2927, 0.5092], ["Zr", 0.1301, 0.7972, 0.8299], ["Zr", 0.0691, 0.5161, 0.8201], ["O", 0.0108, 0.1836, 0.9488], ["Zr", 0.3885, 0.357, 0.6769], ["O", 0.2959, 0.8828, 0.6787], ["O", 0.945, 0.7904, 0.9513], ["O", 0.0701, 0.0553, 0.7465], ["O", 0.2034, 0.6324, 0.8383], ["La", 0.3473, 0.6851, 0.6466], ["O", 0.3329, 0.2511, 0.6218], ["O", 0.9201, 0.3377, 0.5871], ["O", 0.5316, 0.54, 0.5044], ["O", 0.5464, 0.1751, 0.8695], ["O", 0.909, 0.8717, 0.47], ["O", 0.1557, 0.2512, 0.4938], ["O", 0.9415, 0.2115, 0.7892], ["O", 0.5343, 0.7287, 0.9556], ["La", 0.7324, 0.1695, 0.9117], ["O", 0.5782, 0.2855, 0.5595], ["O", 0.4216, 0.5077, 0.8206], ["O", 0.3749, 0.9815, 0.8644], ["O", 0.5168, 0.0101, 0.5921], ["O", 0.141, 0.4136, 0.569], ["O", 0.3599, 0.8569, 0.978], ["O", 0.6853, 0.4639, 0.6643], ["La", 0.1234, 0.2924, 0.8978], ["O", 0.7957, 0.3736, 0.7326], ["Zr", 0.0271, 0.3254, 0.5319], ["La", 0.8435, 0.5045, 0.9026], ["La", 0.9931, 0.5619, 0.596], ["O", 0.2093, 0.8021, 0.896], ["O", 0.8738, 0.3814, 0.9755], ["La", 0.7931, 0.317, 0.8081], ["Zr", 0.4227, 0.1295, 0.9146], ["O", 0.2598, 0.0575, 0.9439], ["O", 0.4336, 0.4388, 0.7325], ["O", 0.4955, 0.9649, 0.4999], ["O", 0.0973, 0.1041, 0.8641], ["O", 0.4951, 0.7241, 0.7901], ["O", 0.7202, 0.5731, 0.9594], ["La", 0.1154, 0.2768, 0.755], ["La", 0.7293, 0.788, 0.9325], ["O", 0.7512, 0.2242, 0.6375], ["La", 0.0882, 0.8828, 0.6243], ["La", 0.9127, 0.0145, 0.8039], ["O", 0.7657, 0.0816, 0.8454], ["O", 0.5028, 0.6712, 0.6978], ["O", 0.4117, 0.4834, 0.6317], ["O", 0.39, 0.6482, 0.898]]}, "structure_after_r2scan": {"lattice_angstrom": [[11.347, 0.0, 0.0], [0.0, 11.347, 0.0], [0.0, 0.0, 31.596]], "sites_fractional": [["Al", 0.9934, 0.9773, 0.4445], ["Ga", 0.2532, 0.2821, 0.4483], ["Al", 0.0248, 0.5289, 0.4505], ["Ga", 0.248, 0.7255, 0.4393], ["Al", 0.5276, 0.0267, 0.4491], ["Ga", 0.7408, 0.2333, 0.4571], ["Al", 0.4628, 0.4769, 0.4562], ["Ga", 0.7723, 0.7883, 0.4524], ["As", 0.1204, 0.3865, 0.4021], ["As", 0.3695, 0.1287, 0.4083], ["As", 0.1301, 0.8698, 0.3985], ["As", 0.3875, 0.6133, 0.4011], ["As", 0.624, 0.3756, 0.4112], ["As", 0.8779, 0.1289, 0.408], ["As", 0.6296, 0.8831, 0.4046], ["As", 0.8689, 0.6279, 0.4073], ["Al", 0.0001, 0.2516, 0.3601], ["Ga", 0.2534, 0.004, 0.3593], ["Al", 0.9967, 0.7458, 0.3591], ["Ga", 0.2504, 0.5009, 0.3572], ["Al", 0.4997, 0.2505, 0.3624], ["Ga", 0.7546, 0.0054, 0.3594], ["Al", 0.5053, 0.7531, 0.3595], ["Ga", 0.7469, 0.4991, 0.362], ["As", 0.1246, 0.125, 0.3142], ["As", 0.3754, 0.375, 0.3142], ["As", 0.1246, 0.625, 0.3142], ["As", 0.3754, 0.875, 0.3142], ["As", 0.6246, 0.125, 0.3142], ["As", 0.8754, 0.375, 0.3142], ["As", 0.6246, 0.625, 0.3142], ["As", 0.8754, 0.875, 0.3142], ["Al", 0.0, 0.0, 0.2694], ["Ga", 0.25, 0.25, 0.2694], ["Al", 0.0, 0.5, 0.2694], ["Ga", 0.25, 0.75, 0.2694], ["Al", 0.5, 0.0, 0.2694], ["Ga", 0.75, 0.25, 0.2694], ["Al", 0.5, 0.5, 0.2694], ["Ga", 0.75, 0.75, 0.2694], ["As", 0.1246, 0.375, 0.2245], ["As", 0.3754, 0.125, 0.2245], ["As", 0.1246, 0.875, 0.2245], ["As", 0.3754, 0.625, 0.2245], ["As", 0.6246, 0.375, 0.2245], ["As", 0.8754, 0.125, 0.2245], ["As", 0.6246, 0.875, 0.2245], ["As", 0.8754, 0.625, 0.2245], ["Al", 0.0, 0.25, 0.1796], ["Ga", 0.25, 0.0, 0.1796], ["Al", 0.0, 0.75, 0.1796], ["Ga", 0.25, 0.5, 0.1796], ["Al", 0.5, 0.25, 0.1796], ["Ga", 0.75, 0.0, 0.1796], ["Al", 0.5, 0.75, 0.1796], ["Ga", 0.75, 0.5, 0.1796], ["As", 0.1246, 0.125, 0.1347], ["As", 0.3754, 0.375, 0.1347], ["As", 0.1246, 0.625, 0.1347], ["As", 0.3754, 0.875, 0.1347], ["As", 0.6246, 0.125, 0.1347], ["As", 0.8754, 0.375, 0.1347], ["As", 0.6246, 0.625, 0.1347], ["As", 0.8754, 0.875, 0.1347], ["Al", 0.0029, 0.9984, 0.0891], ["Ga", 0.2494, 0.2487, 0.088], ["Al", 0.0048, 0.4943, 0.09], ["Ga", 0.2459, 0.7529, 0.0886], ["Al", 0.503, 0.9979, 0.0898], ["Ga", 0.7477, 0.2509, 0.0901], ["Al", 0.4981, 0.5009, 0.0898], ["Ga", 0.7518, 0.7484, 0.0897], ["As", 0.1135, 0.3624, 0.0406], ["As", 0.3788, 0.1203, 0.0443], ["As", 0.1185, 0.8744, 0.0396], ["As", 0.3697, 0.6202, 0.044], ["As", 0.6195, 0.377, 0.044], ["As", 0.8791, 0.1286, 0.0472], ["As", 0.6262, 0.8718, 0.043], ["As", 0.8862, 0.6255, 0.0473], ["Al", 0.9556, 0.2642, 0.9934], ["Ga", 0.2696, 0.9837, 0.9983], ["Al", 0.0151, 0.7201, 0.9946], ["Ga", 0.2197, 0.5108, 0.0013], ["Al", 0.5267, 0.2194, 0.0006], ["Ga", 0.7458, 0.0175, 0.0032], ["Al", 0.4684, 0.7743, 0.0023], ["Ga", 0.7726, 0.4887, 0.006], ["O", 0.0925, 0.4945, 0.76], ["La", 0.6045, 0.521, 0.7298], ["O", 0.9685, 0.4764, 0.4985], ["Zr", 0.5356, 0.1119, 0.5369], ["Zr", 0.2242, 0.0561, 0.8331], ["La", 0.3013, 0.5929, 0.7684], ["La", 0.7349, 0.5259, 0.4995], ["O", 0.933, 0.4901, 0.6636], ["O", 0.108, 0.3405, 0.8263], ["O", 0.1217, 0.6401, 0.4622], ["Zr", 0.5881, 0.1219, 0.7239], ["O", 0.5398, 0.9905, 0.7591], ["O", 0.1883, 0.3264, 0.6914], ["O", 0.5382, 0.7805, 0.872], ["O", 0.7388, 0.4917, 0.5682], ["La", 0.0876, 0.7995, 0.5116], ["La", 0.6488, 0.6396, 0.6203], ["Zr", 0.798, 0.6755, 0.8056], ["O", 0.9478, 0.229, 0.6908], ["O", 0.1744, 0.9034, 0.7996], ["O", 0.8057, 0.3023, 0.8816], ["O", 0.9766, 0.8742, 0.8658], ["O", 0.6548, 0.5581, 0.8039], ["Zr", 0.1622, 0.9091, 0.7234], ["O", 0.0959, 0.0017, 0.4847], ["O", 0.1885, 0.9365, 0.5652], ["O", 0.7321, 0.8105, 0.6465], ["O", 0.7746, 0.6808, 0.8719], ["O", 0.0691, 0.1612, 0.562], ["O", 0.2745, 0.4676, 0.9469], ["La", 0.4818, 0.761, 0.5207], ["O", 0.1861, 0.7343, 0.7349], ["O", 0.9842, 0.6951, 0.8028], ["La", 0.4194, 0.2809, 0.8171], ["La", 0.6575, 0.8328, 0.7165], ["O", 0.7982, 0.9832, 0.9479], ["O", 0.7868, 0.6611, 0.7395], ["O", 0.1268, 0.6288, 0.9739], ["O", 0.1331, 0.0525, 0.6733], ["O", 0.2867, 0.1984, 0.873], ["Zr", 0.8115, 0.3629, 0.6739], ["La", 0.3531, 0.363, 0.5592], ["La", 0.57, 0.952, 0.8299], ["O", 0.4532, 0.2066, 0.6921], ["La", 0.3789, 0.0422, 0.6424], ["O", 0.5898, 0.4855, 0.8869], ["O", 0.5607, 0.0, 0.6744], ["O", 0.3574, 0.381, 0.4758], ["La", 0.0013, 0.6393, 0.713], ["Zr", 0.7335, 0.2939, 0.5727], ["La", 0.0889, 0.2285, 0.6324], ["O", 0.4698, 0.2518, 0.9502], ["O", 0.6495, 0.1396, 0.9873], ["O", 0.8738, 0.4945, 0.8246], ["O", 0.4662, 0.7056, 0.5924], ["O", 0.3552, 0.159, 0.5346], ["O", 0.7636, 0.0441, 0.7156], ["O", 0.2965, 0.7741, 0.4923], ["O", 0.9208, 0.017, 0.6351], ["Zr", 0.1981, 0.6004, 0.9102], ["Zr", 0.9357, 0.0503, 0.6967], ["O", 0.0539, 0.4947, 0.8929], ["O", 0.1196, 0.6615, 0.6454], ["La", 0.016, 0.9663, 0.9304], ["O", 0.6138, 0.1395, 0.4722], ["O", 0.5067, 0.972, 0.9245], ["O", 0.7406, 0.8442, 0.7963], ["Zr", 0.3979, 0.8234, 0.9109], ["O", 0.6992, 0.7283, 0.4997], ["La", 0.711, 0.009, 0.6215], ["Zr", 0.5175, 0.6087, 0.8421], ["Zr", 0.1921, 0.0839, 0.5289], ["La", 0.497, 0.506, 0.9459], ["O", 0.9998, 0.7374, 0.5709], ["O", 0.0052, 0.8593, 0.7002], ["O", 0.2686, 0.1579, 0.7856], ["O", 0.581, 0.2392, 0.7742], ["O", 0.7106, 0.1199, 0.5577], ["O", 0.8084, 0.2986, 0.5062], ["Zr", 0.1044, 0.7859, 0.8391], ["Zr", 0.0478, 0.5046, 0.8217], ["O", 0.9992, 0.1795, 0.9502], ["Zr", 0.3506, 0.347, 0.6726], ["O", 0.2748, 0.8732, 0.6713], ["O", 0.9333, 0.7824, 0.9549], ["O", 0.0445, 0.0411, 0.7501], ["O", 0.1837, 0.6191, 0.8406], ["La", 0.3443, 0.6705, 0.6516], ["O", 0.3014, 0.2334, 0.6206], ["O", 0.9172, 0.3325, 0.5853], ["O", 0.5231, 0.5536, 0.498], ["O", 0.5213, 0.159, 0.8665], ["O", 0.9059, 0.8692, 0.4683], ["O", 0.1472, 0.2451, 0.4917], ["O", 0.9063, 0.2017, 0.7893], ["O", 0.5241, 0.7242, 0.9545], ["La", 0.7006, 0.1548, 0.9115], ["O", 0.5548, 0.2928, 0.5556], ["O", 0.4046, 0.4798, 0.8213], ["O", 0.3508, 0.9616, 0.8649], ["O", 0.513, 0.0109, 0.5874], ["O", 0.1341, 0.4062, 0.5649], ["O", 0.3526, 0.8517, 0.9783], ["O", 0.6757, 0.4763, 0.6627], ["La", 0.1036, 0.2776, 0.8964], ["O", 0.7611, 0.372, 0.7327], ["Zr", 0.0127, 0.318, 0.5293], ["La", 0.8225, 0.4909, 0.9027], ["La", 0.0068, 0.5475, 0.5975], ["O", 0.1932, 0.7849, 0.9004], ["O", 0.8676, 0.3811, 0.9765], ["La", 0.7609, 0.3183, 0.8063], ["Zr", 0.4014, 0.1137, 0.9142], ["O", 0.2452, 0.0509, 0.9454], ["O", 0.396, 0.4749, 0.7174], ["O", 0.4931, 0.9633, 0.4977], ["O", 0.0716, 0.0883, 0.8622], ["O", 0.4588, 0.699, 0.7909], ["O", 0.7099, 0.5703, 0.9604], ["La", 0.0879, 0.2611, 0.7546], ["La", 0.7219, 0.7829, 0.9302], ["O", 0.7305, 0.2394, 0.6346], ["La", 0.0722, 0.8696, 0.6233], ["La", 0.8989, 0.0075, 0.8105], ["O", 0.7408, 0.0481, 0.8516], ["O", 0.5369, 0.6822, 0.686], ["O", 0.3657, 0.4692, 0.6259], ["O", 0.3755, 0.6342, 0.898]]}, "definitions": "The barrier for holes is the channel's valence edge less the insulator's, and that for electrons is the insulator's conduction edge less the channel's. By our own rule, the glass's valence edge passes over one filled level for every 20 anions, which in oxides usually puts it 0.2 to 0.7 eV under the highest, and with nitrogen can put it further. Its conduction edge passes over up to as many empty levels that are spread over fewer than ten atoms.", "run_times": ["r²SCAN and HSE06 on the channel's crystal in our DFT code (8 atoms): 41 s on 16 vCPUs (AMD EPYC).", "melt, quench and vibrations of the glass with PET-MAD, 6 runs (100 atoms): 2,197 to 2,716 s each on 4 vCPUs (AMD EPYC).", "r²SCAN relaxation of the glass in our DFT code, 6 runs (100 atoms): 167 to 1,066 s each on 16 vCPUs (AMD EPYC, Intel Xeon).", "levels of the glass in our DFT code, once with HSE06 and twice with dielectric-dependent PBE0, 6 runs (100 atoms): 274 to 711 s each on 16 vCPUs (AMD EPYC, Intel Xeon).", "melt and quench of the insulator on the channel with PET-MAD, 10 runs (216 atoms): 861 to 2,227 s each on 16 vCPUs (AMD EPYC, Intel Xeon).", "r²SCAN relaxation of the stack in our DFT code, 10 runs (216 atoms): 243 to 708 s each on 16 vCPUs (Intel Xeon)."]}